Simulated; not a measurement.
{"series": "Guests making the same hops into vacancies of amorphous Ru₅₀Ti₅₀, in which only the guest changes", "guest": "Na", "host": "amorphous Ru₅₀Ti₅₀", "what": "One Na atom on a site of Ru or Ti, hopping into a vacancy of that site's element beside it. A real glass needn't diffuse by vacancies, which can close up, above all when it's warm.", "method": "Plane-wave PAW DFT in our DFT code, in neutral cells at the host's own lattice, with a Gaussian smearing of 0.1 eV and no vibrational terms. r²SCAN relaxed the atoms to about 0.025 eV/Å, and ran climbing-image elastic bands to 0.06, at the one k-point (¼, ¼, ¼) and without the program's default test that a top has only one unstable direction. Its energies are single points with a search for lower electronic states, on a shifted 2×2×2 mesh, with a smooth cutoff centred on 510 eV, and are extrapolated to no smearing. PBEsol and RPBE have the same structures, scaled to the host's volume in that functional, with no relaxation or search of their own, so a very low barrier can come out negative. They start from r²SCAN's state, or for a foreign guest from V to Ni afresh, with a moment on it.", "search": "The learned potential PET-MAD-S 1.6 tried 24 random vacancies, each with up to three of its nearest like atoms. 20 stayed open at both ends of a hop with a barrier, and each took its easiest such hop. r²SCAN ran 12 of them for the host's own atom, and these are among those that it confirmed. So they aren't a fair sample of all its sites, and probably favour that atom over a guest. A guest starts from that atom's band. The potential also relaxed three bowed paths for it, and r²SCAN ran the lowest that went another way, if that was about as low. Other neighbours' hops, and the vacancy's way back round the guest, weren't tried.", "definitions": "The substitution energy is that of exchanging a host atom for the guest, with both elements as reservoirs. It and the binding count from any lower state to which the host relaxed once its atom was put back (host_settled_by_eV). A vacancy's formation energy is against its own element too. The binding is positive where the guest makes the vacancy cheaper to form. The barrier is the path's top over its start. The activation over the host's own atom is the guest's barrier, less that atom's on the same hop and less the binding. An element's reference is its crystal, relaxed in each functional: body-centred cubic Na; hexagonal close-packed Ru; hexagonal close-packed Ti. A rate is (kT/h) exp(−barrier/kT), with that prefactor assumed, for a guest that is already at the start. It ignores the hop back, and so is no rate of diffusion. Neighbours lie within 0.45 Å of the sum of the two covalent radii. Charges and volumes are Bader's, and are null where the program warned of unstable basins at or beside the guest, and for Be, whose charges proved erratic. Moments are Hirshfeld's, and in a host that is otherwise no magnet a small one on the cell alone may be an artefact. atoms_near lists those within 3.6 Å of the guest, by their x, y and z from it in Å. band is at the one k-point, and gives each image's distance of the guest from its start in Å, and its energy in eV. Of the other bands, an unfinished one was usually stopped as too high, so its top is no saddle, and one to no well ends under 0.05 eV below its top. band's_warnings are the program's own codes. estimated_change_at_a_relaxed_volume_eV comes from the pressures and the bulk modulus, and isn't included in any value.", "lab_check": "This missed its check. In 14 cases in glasses of metals alone, changes between guests in the main method's mean activation over the host's own atom were set against those in measured activation energies of diffusion (Hahn et al., 1987; Dörner and Mehrer, 1991; Sharma et al., 1994; Faupel et al., 2003). They were off by a mean of 0.28 eV, or 99% of their measured size, and 3 of the 6 over 0.3 eV had the right sign. No barrier, binding, substitution energy or vacancy's energy was checked by itself.", "known_errors": "Sites differ, and one guest's barriers in one host scatter by a median 60% of their mean. A missed path leaves a barrier too high. Twice as many bowed paths from another seed moved 48 barriers by a mean of 0.000 eV (0.0% of their mean size). Going from the one k-point to the mesh moved 1309 barriers of voids and vacancies by a mean of 0.05 eV (5% of their mean size), and a 3×3×3 mesh then moved 16 voids' barriers by a mean of 0.02 eV (1% of their mean size). VASP's r²SCAN, on the same structures, differed from 23 barriers by a mean of 0.005 eV (0.5% of their mean size). The test of a top's order left 13 voids' barriers unchanged, 12 of them in metallic glasses. Three more, in trial cells of nitrides, gave no comparison, as the repeat found a lower start. No larger cell was tried.", "the_host": {"cells": "3 periodic cells with no surface, chosen from four or five for a low energy and no strong Bragg peak, though so small a cell can be partly ordered or demixed. Learned potentials quenched them from the melt (NEP89, under 1 GPa, at about 100 K/ps; PET-MAD-S 1.6 at about 100 and 2000 K/ps). The learned PET-MAD-S 1.6 annealed each briefly and kept whichever of 510 or more local disturbances, swaps of unlike atoms among them, lowered it, and r²SCAN relaxed it to about zero stress. Such a glass can still settle further, and a deposited film can be more porous, less pure or crystalline.", "atoms_in_a_cell": {"Ru": 50, "Ti": 50}, "in_r²SCAN_without_spin": {"density_g_cm3": 8.17, "one_cell's_rough_bulk_modulus_GPa": 200, "states_at_the_Fermi_level_per_eV_and_atom": 0.7, "mean_Bader_charges_e": {"Ru": -1.29, "Ti": 1.29}}}, "over_the_hops": {"on_Ru_sites": {"substitution_energy_eV": {"count": 3, "mean": {"r²SCAN": 2.74, "PBEsol": 2.78, "RPBE": 2.7}, "r²SCAN's_range": [2.33, 2.97], "r²SCAN's_standard_error": 0.21, "methods'_agreement_beyond_0.05_eV": {"on_each_member's_sign": {"agree": 3, "disagree": 0}, "on_each_pair's_order": {"agree": 2, "disagree": 0, "too_close_to_tell": 1}}}, "activation_over_the_host's_own_atom_eV": {"count": 1, "mean": {"PBEsol": -0.76}, "methods'_agreement_beyond_0.05_eV": {"on_each_member's_sign": {"agree": 1, "disagree": 0}}}}, "on_Ti_sites": {"substitution_energy_eV": {"count": 1, "mean": {"r²SCAN": 3.28, "PBEsol": 3.36, "RPBE": 3.2}, "methods'_agreement_beyond_0.05_eV": {"on_each_member's_sign": {"agree": 1, "disagree": 0}}}, "activation_over_the_host's_own_atom_eV": {"count": 1, "mean": {"PBEsol": -0.89, "RPBE": -0.92}, "methods'_agreement_beyond_0.05_eV": {"on_each_member's_sign": {"agree": 1, "disagree": 0}}}}}, "hops": [{"hop": 1, "cell": 1, "between_sites_of": "Ru", "no_barrier": "From both sites the guest relaxed to within 1 Å of one place, so it makes no hop between them.", "no_binding": "The guest's places with and without the vacancy are 1.6 Å apart, so the difference between two sites might count as binding.", "substitution_energy_eV": {"r²SCAN": 2.91, "PBEsol": 2.94, "RPBE": 2.84}, "barrier_of_the_host's_own_atom_eV": {"r²SCAN": 0.7, "RPBE": 0.68}, "vacancy's_formation_energy_with_no_guest_eV": {"r²SCAN": 1.43, "PBEsol": 1.34, "RPBE": 1.22}, "in_r²SCAN": {"with_no_vacancy": {"distance_from_the_site_Å": 0.2, "neighbours": {"Ru": {"count": 5, "shortest_Å": 2.64, "mean_Å": 2.99}, "Ti": {"count": 8, "shortest_Å": 2.58, "mean_Å": 2.92}}, "charge_e": 0.69, "volume_Å³": 7.2, "moment_μB": 0.0}, "at_the_start": {"neighbours": {"Ru": {"count": 5, "shortest_Å": 2.57, "mean_Å": 3.07}, "Ti": {"count": 10, "shortest_Å": 2.7, "mean_Å": 3.23}}, "charge_e": 0.7, "volume_Å³": 7.8, "moment_μB": 0.0, "atoms_near": "Ru 1.35 -1.69 -1.39; Ti 0.33 2.22 1.50; Ru 2.49 1.08 -0.25; Ti -2.28 0.22 1.52; Ti -2.52 -0.61 -1.44; Ti -0.73 -2.87 -0.37; Ru 2.17 0.10 2.40; Ru 0.98 -2.50 1.86; Ti 2.97 -1.39 0.71; Ti 2.02 0.50 -2.74; Ti -0.31 -1.38 -3.18; Ti 0.51 3.29 -1.06; Ti -2.59 2.39 -0.16; Ru -1.87 -2.08 2.16; Ti -0.06 -0.80 3.47"}}}, {"hop": 2, "cell": 1, "between_sites_of": "Ru", "no_barrier": "From both sites the guest relaxed to within 1 Å of one place, so it makes no hop between them.", "substitution_energy_eV": {"r²SCAN": 2.97, "PBEsol": 2.99, "RPBE": 2.9}, "barrier_of_the_host's_own_atom_eV": {"r²SCAN": 0.74, "PBEsol": 0.69, "RPBE": 0.67}, "vacancy's_formation_energy_with_no_guest_eV": {"r²SCAN": 1.45, "PBEsol": 1.38, "RPBE": 1.3}, "in_r²SCAN": {"with_no_vacancy": {"distance_from_the_site_Å": 0.2, "neighbours": {"Ru": {"count": 5, "shortest_Å": 2.66, "mean_Å": 3.02}, "Ti": {"count": 7, "shortest_Å": 2.71, "mean_Å": 2.84}}, "charge_e": 0.69, "volume_Å³": 7.4, "moment_μB": 0.0}, "at_the_start": {"neighbours": {"Ru": {"count": 4, "shortest_Å": 2.93, "mean_Å": 3.23}, "Ti": {"count": 8, "shortest_Å": 2.72, "mean_Å": 2.93}}, "charge_e": 0.69, "volume_Å³": 8.2, "moment_μB": 0.0, "atoms_near": "Ti 2.71 0.21 0.03; Ti -2.39 -0.96 1.01; Ti -1.39 2.27 0.78; Ti 0.90 1.55 -2.22; Ti 0.86 -2.04 1.88; Ru -0.54 -0.68 -2.80; Ti 0.54 -2.58 -1.29; Ti -2.55 0.04 -1.84; Ru 1.95 2.58 0.00; Ru -2.04 -2.41 -0.98; Ti -0.62 0.60 3.24; Ru 2.19 -0.88 -2.53"}}}, {"hop": 3, "cell": 2, "between_sites_of": "Ru", "doubts": ["Some of these results are doubtful; see the notes after them."], "substitution_energy_eV": {"r²SCAN": 2.33, "PBEsol": 2.41, "RPBE": 2.35}, "activation_over_the_host's_own_atom_eV": {"r²SCAN": -0.7, "PBEsol": -0.76}, "vacancy's_formation_energy_with_no_guest_eV": {"PBEsol": 1.84, "RPBE": 1.68}, "in_r²SCAN": {"with_no_vacancy": {"distance_from_the_site_Å": 0.3, "neighbours": {"Ru": {"count": 8, "shortest_Å": 2.67, "mean_Å": 2.87}, "Ti": {"count": 5, "shortest_Å": 2.68, "mean_Å": 2.9}}, "charge_e": 0.71, "volume_Å³": 6.8, "moment_μB": 0.0}, "at_the_start": {"neighbours": {"Ru": {"count": 7, "shortest_Å": 2.59, "mean_Å": 2.97}, "Ti": {"count": 5, "shortest_Å": 2.66, "mean_Å": 2.92}}, "charge_e": 0.71, "volume_Å³": 7.4, "moment_μB": 0.0, "cell's_moment_μB": 0.6, "atoms_near": "Ru -2.24 -1.27 0.25; Ti 1.22 2.36 0.03; Ti 1.17 -0.17 2.45; Ru 0.75 1.13 -2.37; Ti -1.30 -0.51 -2.37; Ru -1.64 0.76 2.34; Ru 2.98 0.38 -0.07; Ti 2.06 -2.18 -0.26; Ru -0.26 -3.04 -0.07; Ru -0.87 -1.86 2.34; Ru 0.93 -1.92 -2.60; Ti -3.41 0.68 -0.24"}, "at_the_top": {"neighbours": {"Ru": {"count": 6, "shortest_Å": 2.67, "mean_Å": 3.03}, "Ti": {"count": 6, "shortest_Å": 2.52, "mean_Å": 2.96}}, "charge_e": 0.71, "volume_Å³": 7.5, "moment_μB": 0.0, "cell's_moment_μB": 0.4, "atoms_near": "Ti 2.05 1.47 0.06; Ru -1.61 -2.12 0.21; Ru -1.08 -0.12 2.46; Ru 1.42 0.14 -2.37; Ti -0.58 -1.52 -2.31; Ti -2.95 -0.24 -0.30; Ti 1.70 -1.01 2.29; Ti -1.78 2.08 1.48; Ru 0.83 1.88 2.37; Ti -1.59 1.49 -2.44; Ru 0.51 2.79 -1.80; Ru -0.23 -2.73 2.26"}, "moving_most_across_the_top": "the guest", "at_the_end": {"neighbours": {"Ru": {"count": 6, "shortest_Å": 2.71, "mean_Å": 2.98}, "Ti": {"count": 7, "shortest_Å": 2.54, "mean_Å": 2.99}}, "charge_e": 0.71, "volume_Å³": 7.5, "moment_μB": 0.0}, "jump_Å": 1.47, "neighbours_left_behind": 5, "other_atoms_that_moved_over_1_Å": [], "band": [[0.0, 0.0], [0.1, 0.0], [0.3, 0.02], [0.5, 0.03], [0.6, 0.05], [0.8, 0.07], [1.0, 0.08], [1.1, 0.08], [1.2, 0.08], [1.5, 0.07]], "moved_with_spin": false, "rise_in_the_cell's_pressure_from_start_to_top_GPa": -0.07, "estimated_change_at_a_relaxed_volume_eV": {"barrier": 0.0}}, "notes_on_the_results": {"doubts": ["The end lies under 0.05 eV below the top, on the band or in the single points, so the guest may fall straight back."]}}, {"hop": 4, "cell": 3, "between_sites_of": "Ti", "doubts": ["Some of these results are doubtful; see the notes after them."], "substitution_energy_eV": {"r²SCAN": 3.28, "PBEsol": 3.36, "RPBE": 3.2}, "activation_over_the_host's_own_atom_eV": {"PBEsol": -0.89, "RPBE": -0.92}, "vacancy's_formation_energy_with_no_guest_eV": {"r²SCAN": 2.28, "PBEsol": 2.26, "RPBE": 2.06}, "in_r²SCAN": {"with_no_vacancy": {"distance_from_the_site_Å": 0.2, "neighbours": {"Ru": {"count": 7, "shortest_Å": 2.59, "mean_Å": 2.77}, "Ti": {"count": 6, "shortest_Å": 2.55, "mean_Å": 3.05}}, "charge_e": 0.71, "volume_Å³": 6.8, "moment_μB": 0.0}, "at_the_start": {"neighbours": {"Ru": {"count": 7, "shortest_Å": 2.68, "mean_Å": 2.84}, "Ti": {"count": 6, "shortest_Å": 2.73, "mean_Å": 3.2}}, "charge_e": 0.72, "volume_Å³": 7.3, "moment_μB": 0.0, "atoms_near": "Ru -0.05 2.55 -0.83; Ru 2.01 1.44 1.11; Ti -1.63 -2.15 -0.42; Ru -0.23 -0.86 -2.61; Ru 2.18 0.96 -1.49; Ti -2.57 0.52 1.11; Ru 2.60 -1.13 0.46; Ru -1.16 -1.54 2.14; Ti 1.03 -0.07 2.82; Ru 0.76 -3.04 -0.12; Ti -0.05 1.59 -3.09; Ti -2.75 -0.01 -2.27; Ti 2.44 -1.46 -2.19"}, "at_the_top": {"neighbours": {"Ru": {"count": 7, "shortest_Å": 2.69, "mean_Å": 2.85}, "Ti": {"count": 6, "shortest_Å": 2.7, "mean_Å": 3.21}}, "charge_e": 0.72, "volume_Å³": 7.3, "moment_μB": 0.0, "atoms_near": "Ru -0.03 2.55 -0.85; Ti -1.58 -2.15 -0.42; Ru 2.02 1.47 1.10; Ru -0.20 -0.82 -2.65; Ru 2.18 0.96 -1.50; Ru 2.62 -1.09 0.39; Ti -2.61 0.67 1.03; Ru -1.48 -1.31 2.15; Ti 0.99 -0.05 2.79; Ru 0.84 -3.04 -0.25; Ti -0.03 1.63 -3.12; Ti -2.73 0.00 -2.30"}, "moving_most_across_the_top": "Ru, 2.9 Å from the guest", "at_the_end": {"neighbours": {"Ru": {"count": 9, "shortest_Å": 2.62, "mean_Å": 2.98}, "Ti": {"count": 5, "shortest_Å": 2.72, "mean_Å": 3.21}}, "volume_Å³": 7.3, "moment_μB": 0.0}, "jump_Å": 2.03, "neighbours_left_behind": 6, "other_atoms_that_moved_over_1_Å": ["Ru 1.2", "Ti 1.0", "Ru 1.0"], "band": [[0.0, 0.0], [0.0, 0.07], [0.1, -0.06], [0.3, -0.07], [0.5, -0.09], [0.8, -0.14], [1.0, -0.13], [1.3, -0.16], [1.6, -0.28], [2.0, -0.38]], "other_bands'_tops_eV": ["0.39 (unfinished)"], "moved_with_spin": false, "rise_in_the_cell's_pressure_from_start_to_top_GPa": 0.12, "estimated_change_at_a_relaxed_volume_eV": {"barrier": 0.01}}, "notes_on_the_results": {"doubts": ["The motion across the top is chiefly that of other atoms, so the barrier of the hopping atom's own step may differ."]}}], "run_times": ["r²SCAN relaxations and elastic bands in our DFT code, for a hop into a vacancy, 4 runs (99 atoms): 27 to 46 s each on one H200.", "searches for lower electronic states, and single points in r²SCAN, PBEsol and RPBE, in our DFT code, 6 runs (99 to 100 atoms): 41 to 124 s each on one H200.", "a search for paths on the learned potential PET-MAD-S 1.6, 4 runs (99 atoms): 52 to 606 s each on 4 vCPUs (Intel Xeon).", "r²SCAN relaxations and elastic bands in our DFT code, for a hop into a vacancy, 4 runs (99 atoms): 17 to 56 s each on one H100.", "searches for lower electronic states, and single points in r²SCAN, PBEsol and RPBE, in our DFT code, 9 runs (99 to 100 atoms): 39 to 176 s each on one H100.", "r²SCAN relaxations in our DFT code, of a guest on the host's site, 4 runs (100 atoms): 194 to 227 s each on 8 vCPUs (AMD EPYC 9755).", "r²SCAN relaxation of an element's crystal in our DFT code, 3 runs (1 to 2 atoms): 8 to 12 s each on 8 vCPUs (AMD EPYC).", "PBEsol relaxation of an element's crystal in our DFT code, 3 runs (1 to 2 atoms): 6 to 9 s each on 8 vCPUs (AMD EPYC).", "RPBE relaxation of an element's crystal in our DFT code, 3 runs (1 to 2 atoms): 7 to 8 s each on 8 vCPUs (AMD EPYC)."]}